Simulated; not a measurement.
{"formula": "MgGa2TeSe3", "space_group": "P1", "property": "electronic permittivity and Born charges", "method": {"name": "HSE06 perturbation theory, with the ions held, on the structure from r²SCAN+rVV10", "program": "dft", "known_error": "In our tests of HSE06 on 19 crystals without moments, the electronic permittivity was typically 2% from the measured one, and at worst 35% too low."}, "notes": ["The indices and the reflectance, at normal incidence, hold well below the gap and above the vibrations, and the polarisability is by Clausius and Mossotti's relation. A single permittivity is a mean over directions, and the single index and the reflectance follow from the mean electronic permittivity. The principal indices are listed lowest first, and the birefringence is their spread.", "Tensors have x along a and y in the plane of a and b, and a Born tensor is that of the atom at its site's listed position, with a row for each direction of the field. An element's sites are numbered in the structure's order.", "The structure's stability wasn't tested in HSE06.", "The values leave out spin–orbit coupling.", "The remaining notes are on the crystal's structure and ground state.", "The gap in r²SCAN+rVV10 is typically 20 to 30% too narrow, by our tests.", "With spin–orbit coupling a gap in r²SCAN+rVV10 is usually too narrow, so it needn't be nearer the real one than the gap without."], "values": {"electronic_permittivity": 6.19, "refractive_index": 2.49, "principal_refractive_indices": [2.46, 2.473, 2.531], "birefringence": 0.071, "reflectance_below_the_gap": 0.182, "electronic_polarisability_Å3_per_formula_unit": 28.4, "electronic_permittivity_tensor": [[6.1, 0.03, -0.08], [0.03, 6.08, 0.02], [-0.08, 0.02, 6.39]], "born_charges_e": [{"site": "Mg", "mean": 2.06, "tensor": [[2.11, -0.36, 0.01], [0.34, 2.24, -0.04], [0.08, -0.07, 1.83]]}, {"site": "Ga1", "mean": 2.58, "tensor": [[2.45, -0.45, 0.05], [0.46, 2.5, 0], [-0.03, 0.05, 2.78]]}, {"site": "Ga2", "mean": 2.62, "tensor": [[2.54, 0.58, -0.03], [-0.65, 2.49, 0], [-0.03, 0.11, 2.83]]}, {"site": "Te", "mean": -1.44, "tensor": [[-1.2, 0.37, -0.41], [0.25, -1.64, -0.36], [-0.37, -0.36, -1.48]]}, {"site": "Se1", "mean": -1.95, "tensor": [[-1.76, 0.36, 0.4], [0.25, -2.12, 0.65], [0.28, 0.49, -1.96]]}, {"site": "Se2", "mean": -1.92, "tensor": [[-2.04, -0.25, 0.47], [-0.3, -1.75, -0.39], [0.59, -0.43, -1.96]]}, {"site": "Se3", "mean": -1.95, "tensor": [[-2.1, -0.25, -0.5], [-0.35, -1.72, 0.15], [-0.53, 0.19, -2.03]]}]}, "structure": {"cell": {"a": 5.793, "b": 5.902, "c": 6.788, "alpha": 114.2, "beta": 114.46, "gamma": 91.08}, "sites": [["Mg", "1a", 0, 0, 0], ["Ga", "1a", 0.2162, 0.741, 0.4792], ["Ga", "1a", 0.4719, 0.5121, 0.9875], ["Te", "1a", 0.5948, 0.1405, 0.7038], ["Se", "1a", 0.0963, 0.6036, 0.7213], ["Se", "1a", 0.3761, 0.402, 0.2564], ["Se", "1a", 0.8447, 0.8723, 0.2533]], "relaxed_in": "r²SCAN+rVV10", "starting_structure": "a calculated one from the Open Quantum Materials Database"}, "ground_state": {"method": "r²SCAN+rVV10", "program": "dft", "energy_above_hull_meV_per_atom": 23, "magnetic_order": "none"}, "run_times": {"this_property": ["HSE06 single point (7 atoms, 3×3×3 k-mesh): 18 s on 16 vCPUs (Intel Xeon).", "HSE06 DFPT permittivity and Born charges with their ground state (7 atoms, 3×3×3 k-mesh, further k-points of its own for the field's response): 4.1 min on 16 vCPUs (AMD EPYC).", "Together these used 70 vCPU-minutes."]}}